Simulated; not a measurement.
{"formula": "Sr2Ir4ZnSb3", "space_group": "P-4m2", "property": "optical response and colour of a metal", "method": {"name": "r²SCAN", "program": "dft", "known_error": "In our tests on 21 metals, its reflectance near 633 nm missed the measured one by 4 percentage points in the median, but by 19 to 28 in copper, TiN and AuAl₂, and in an earlier test by 38 in VN."}, "notes": ["The spectrum is that of independent particles, without local fields or spin–orbit coupling. The free electrons' damping isn't calculated, but taken as 0.1 eV. The transitions between bands are smeared by 0.1 eV, and their lifetimes, which would smooth peaks and dips, are left out.", "A reflectance is a flat surface's at normal incidence, and the colour is that of its mirror reflection in daylight. They and ε are means over polarisations. The film is free-standing and has that mean ε, and the sunlight is AM1.5G. The sphere is far smaller than the wavelength, and a value for a range is a mean over photon energy.", "The lowest plasmon is taken as the first energy at which ε₁ rises through zero with an ε₂ under 2, or under 5 if that zero is sharp. The strongest peak of energy loss can lie far higher. Over 8 eV ε₁ often grazes zero, so the plasmon can be many eV wide, and another zero could have counted. Its energy hasn't been tested against measurement."], "structure": {"cell": {"a": 4.403, "c": 10.893}, "sites": [["Sr", "2g", 0, 0.5, 0.2575], ["Ir", "1a", 0, 0, 0], ["Ir", "1b", 0.5, 0.5, 0], ["Ir", "2g", 0, 0.5, 0.627], ["Zn", "1c", 0.5, 0.5, 0.5], ["Sb", "1d", 0, 0, 0.5], ["Sb", "2g", 0, 0.5, 0.8645]], "relaxed_in": "r²SCAN", "starting_structure": "a calculated one from the Alexandria database"}, "values": {"unscreened_plasma_energy_of_free_electrons_eV": 3.33, "least_unscreened_plasma_energy_over_polarisations_eV": 2.6, "polarisation_of_plasmon_and_onset": "across c", "lowest_plasmon_eV": 13.74, "interband_onset_eV": null, "reflectance_percent": {"450 nm": 45, "550 nm": 54, "633 nm": 55, "650 nm": 55}, "permittivity_at_633_nm": {"ε1": -0.92, "ε2": 18}, "interband_ε2": {"0.5 eV": 44, "0.75 eV": 37, "1 eV": 33, "1.25 eV": 25, "1.5 eV": 19, "2 eV": 18, "3 eV": 9.4, "5 eV": 5.9}, "plasmonic_quality_−ε1/ε2_at_633_nm": 0.05, "colour_CIELAB": {"L*": 78, "a*": -1, "b*": 8, "C*": 8}, "sunlight_absorbed_by_an_opaque_piece_percent": 45, "daylight_through_a_10_nm_film_percent": 29, "width_of_hyperbolic_range_eV": 0.0, "absorption_of_a_small_sphere_in_water_um2_per_um3": {"400 to 700 nm": 21, "700 to 1350 nm": 5.5}, "mean_interband_ε2_from_800_to_2500_nm": 32}, "ground_state": {"method": "r²SCAN", "program": "dft", "energy_above_hull_meV_per_atom": 27, "magnetic_order": "none"}, "notes_on_the_results": {"notes": ["The free electrons' plasma energy is 3.33 eV (3.6 across c and 2.6 along c). The plasmon is given for light polarised across c, where the crystal conducts best. That polarisation's ε₁ first rises through zero at 0.89 eV, but with an ε₂ of 20 that is too damped to count as a plasmon. The lowest zero that is sharp, or has little loss, is the plasmon at 13.74 eV.", "For light polarised across c, the ε₂ of the transitions between bands is already over 1 at 0.3 eV, the lowest energy that is looked at, so no onset is given. A clear window, in which it stays under 1 just above the plasmon, is looked for only where the plasmon lies under 5 eV.", "At 633 nm, by axis, ε is 1.5 + 21i across c and −5.7 + 14i along c. Depending on the polarisation, it reflects 53% across c and 58% along c, a contrast of 4 points by the unrounded values.", "The absorption of a small sphere of it in water has no strong, clear peak between 0.5 and 5 eV, but rises to 47 μm² per μm³ by 5 eV. The sphere's plasmon needs ε₁ near −3.5 and a small ε₂.", "From 0.89 eV to 2.02 eV, ε₁ is negative for one polarisation and positive for another, and that is the widest of several such stretches. But to count as hyperbolic it has to be larger in size than ε₂ in both, and no such range is 0.05 eV wide. Within that stretch it comes nearest at 1.52 eV, where ε is 8.5 + 19i across c and −16 + 20i along c."]}, "run_times": {"this_property": ["r²SCAN single point with independent-particle optics (10 atoms, 294 k-points, 147-point k-mesh for the optics, 166 bands, k·p interpolation between the k-points): 1.7 min on 4 vCPUs (AMD EPYC)."]}}